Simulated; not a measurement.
{"formula": "Cr2V2OF6", "space_group": "Fd-3m", "property": "phonon spectrum", "method": {"name": "harmonic phonons by finite displacements in r²SCAN+U", "program": "Our DFT code for the forces and phonopy 4.13 for the dynamical matrices, with our own scripts for the force constants, their interpolation and the sums", "known_error": "In our tests of r²SCAN, 11 of 136 crystals with a measured structure had an imaginary mode, and in 7 crystals whose lowest mode was at 20i to 73i cm⁻¹, VASP's lay within 9 cm⁻¹ of it. Those tests had phonopy's usual interpolation, and not this one, which hasn't been tested against measurement. It's least sure for the softest sound waves, which it can make too stiff or too soft, above all in layers, chains or molecules."}, "notes": ["The force constants are from frozen waves at 4 distinct wavevectors, on a superlattice that is at least 14 Å across.", "Its magnetic state has less symmetry than its space group, as has any distortion that comes with it, which can split modes, and where it makes two kinds of one named point, the softer is listed.", "The LO–TO splitting is from Born charges and ε∞ found by perturbation theory in our DFT code with PBEsol+U, on the crystal as relaxed in PBEsol+U, with a U of 2.8 eV on Cr and 2.4 eV on V, so the longitudinal modes and the highest frequency are less sure than the rest.", "The optical frequencies at Γ are without the shift of the longitudinal modes.", "The zone's boundary is listed only where a wave doubles the cell.", "The forces are those of its calculated ferrimagnetic order at 0 K.", "A negative frequency is an imaginary one.", "The remaining notes are on the crystal's structure and ground state.", "In our tests on five chlorides and bromides, the gap in r²SCAN with a U was up to 1.5 eV too narrow. We have tested no fluoride, whose gap may be several eV too narrow.", "r²SCAN+U can choose the wrong magnetic order, or give one to a crystal that really has none."], "caution": "Some of these results are doubtful; see the notes after them.", "structure": {"origin_choice": 2, "cell": {"a": 10.138}, "sites": [["Cr", "16c", 0, 0, 0], ["V", "16d", 0.5, 0.5, 0.5], ["O", "8a", 0.125, 0.125, 0.125], ["F", "48f", 0.406, 0.125, 0.125]], "relaxed_in": "r²SCAN+U (U = 1 eV on Cr and 1 eV on V)", "starting_structure": "a calculated one from the Open Quantum Materials Database"}, "values": {"has_imaginary_modes": true, "most_imaginary_frequency_cm-1": -97, "most_imaginary_at": "Γ", "highest_frequency_cm-1": 566, "optical_frequencies_at_gamma_cm-1": [-97, -85, -85, 67, 67, 72, 114, 114, 125, 140, 140, 156, 156, 156, 168, 186, 186, 188, 188, 191, 197, 200, 200, 200, 213, 213, 220, 233, 233, 245, 245, 254, 274, 274, 278, 279, 280, 280, 338, 340, 344, 344, 349, 383, 383, 389, 435, 435, 436, 444, 444, 455, 455, 458, 493, 497, 497, 520, 520, 526, 537, 537, 539], "highest_longitudinal_frequency_at_gamma_cm-1": 544, "frequencies_at_zone_boundary_cm-1": {"X": [-95, -94, 72, 72, 79, 82, 103, 107, 120, 122, 125, 134, 134, 147, 148, 154, 158, 161, 166, 167, 171, 176, 176, 185, 193, 197, 202, 206, 214, 216, 217, 221, 242, 244, 284, 286, 288, 289, 300, 300, 314, 318, 344, 347, 347, 351, 366, 366, 367, 367, 427, 430, 448, 450, 468, 471, 477, 479, 506, 507, 527, 529, 539, 543, 554, 558], "L": [-76, 34, 34, 65, 65, 72, 72, 95, 95, 101, 110, 110, 134, 146, 146, 156, 157, 157, 160, 167, 190, 190, 190, 197, 197, 209, 209, 210, 218, 222, 225, 225, 241, 245, 268, 268, 273, 273, 292, 319, 321, 332, 332, 335, 335, 357, 370, 370, 391, 391, 420, 445, 445, 448, 461, 480, 480, 488, 488, 507, 522, 522, 538, 541, 541, 566]}, "dispersion_cm-1": {"(ζ, 0, 0)": {"ζ = 0": [-97, -85, -85, 0, 0, 0, 67, 71, 92, 114, 118, 133, 140, 140, 156, 156, 156, 169, 186, 188, 188, 191, 191, 199, 200, 200, 200, 213, 216, 223, 233, 233, 245, 245, 254, 274, 274, 278, 279, 280, 280, 338, 340, 344, 347, 383, 383, 387, 389, 435, 436, 437, 444, 444, 455, 455, 458, 494, 497, 520, 520, 526, 536, 537, 539, 543], "ζ = 1/2*": [-91, -86, 26, 50, 50, 72, 76, 100, 113, 114, 120, 135, 137, 141, 146, 154, 156, 159, 160, 164, 176, 180, 185, 187, 195, 201, 212, 217, 220, 225, 231, 241, 251, 251, 255, 258, 268, 290, 290, 295, 314, 328, 329, 340, 343, 365, 372, 375, 391, 413, 430, 432, 437, 450, 461, 463, 479, 485, 488, 527, 528, 529, 530, 544, 545, 548], "ζ = 1": [-95, -94, 72, 72, 79, 82, 103, 107, 120, 122, 125, 134, 134, 147, 148, 154, 158, 161, 166, 167, 171, 176, 176, 185, 193, 197, 202, 206, 214, 216, 217, 221, 242, 244, 284, 286, 288, 289, 300, 300, 314, 318, 344, 347, 347, 351, 366, 366, 367, 367, 427, 430, 448, 450, 468, 471, 477, 479, 506, 507, 527, 529, 539, 543, 554, 558]}, "(ζ, ζ, 0)": {"ζ = 0": [-97, -85, -85, 0, 0, 0, 67, 72, 94, 114, 125, 126, 140, 140, 156, 156, 156, 168, 186, 188, 188, 191, 193, 197, 200, 200, 200, 213, 220, 220, 233, 233, 245, 245, 254, 274, 274, 278, 279, 280, 280, 338, 340, 344, 349, 383, 383, 385, 389, 435, 436, 437, 444, 444, 455, 455, 458, 493, 497, 520, 520, 526, 536, 537, 539, 544], "ζ = 1/2*": [-88, -20, 12, 57, 68, 81, 97, 103, 108, 112, 121, 121, 125, 139, 139, 142, 161, 162, 169, 170, 174, 174, 189, 195, 201, 207, 207, 210, 217, 223, 226, 230, 240, 241, 266, 272, 280, 282, 286, 316, 318, 324, 335, 337, 345, 357, 361, 365, 389, 406, 415, 437, 441, 448, 464, 468, 480, 494, 500, 506, 518, 532, 536, 544, 549, 557], "ζ = 1": [-95, -94, 72, 72, 79, 82, 103, 107, 120, 122, 125, 134, 134, 147, 148, 154, 158, 161, 166, 167, 171, 176, 176, 185, 193, 197, 202, 206, 214, 216, 217, 221, 242, 244, 284, 286, 288, 289, 300, 300, 314, 318, 344, 347, 347, 351, 366, 366, 367, 367, 427, 430, 448, 450, 468, 471, 477, 479, 506, 507, 527, 529, 539, 543, 554, 558]}, "(ζ, ζ, ζ)": {"ζ = 0": [-97, -85, -85, 0, 0, 0, 67, 71, 93, 114, 121, 130, 140, 140, 156, 156, 156, 168, 186, 188, 188, 191, 192, 198, 200, 200, 200, 213, 218, 222, 233, 233, 245, 245, 254, 274, 274, 278, 279, 280, 280, 338, 340, 344, 348, 383, 383, 386, 389, 435, 436, 437, 444, 444, 455, 455, 458, 493, 497, 520, 520, 526, 536, 537, 539, 544], "ζ = 1/4*": [-82, -72, -66, 46, 46, 75, 80, 85, 105, 112, 123, 126, 132, 144, 146, 146, 157, 161, 166, 167, 179, 180, 189, 201, 203, 204, 213, 222, 222, 229, 229, 230, 238, 251, 251, 267, 272, 274, 280, 304, 306, 330, 332, 341, 345, 365, 374, 379, 405, 415, 418, 439, 443, 445, 457, 468, 471, 491, 494, 519, 522, 524, 536, 540, 542, 553], "ζ = 1/2": [-67, -6, 44, 55, 65, 73, 75, 96, 102, 113, 118, 119, 130, 132, 141, 155, 156, 157, 160, 168, 186, 190, 191, 192, 193, 203, 209, 215, 215, 224, 225, 227, 245, 245, 268, 269, 273, 275, 282, 319, 325, 330, 333, 335, 339, 353, 369, 374, 389, 392, 417, 439, 446, 448, 458, 478, 482, 488, 489, 519, 521, 522, 536, 543, 547, 561]}}, "density_of_states": {"bin_width_cm-1": 40, "percent_of_modes": [0, 5, 8, 10, 12, 11, 6, 6, 8, 5, 4, 7, 5, 8, 0], "percent_imaginary": 3.4}, "mean_frequency_cm-1": null, "zero_point_energy_meV_per_atom": null, "vibrational_entropy_J_per_K_mol_atoms": null, "isochoric_heat_capacity_J_per_K_mol_atoms": null}, "ground_state": {"method": "r²SCAN+U", "program": "our DFT code", "energy_above_hull_meV_per_atom": 169, "magnetic_order": "ferrimagnetic"}, "notes_on_the_results": {"notes": ["For the interpolation, each force constant, apart from the dipoles' part, which is summed by Ewald's method, is shared among its pair's periodic images, with weights that fall as the seventh power of their distance, and the shares are then adjusted to meet Born and Huang's conditions of rotational invariance and zero stress. That leaves the modes at the superlattice's own wavevectors as they were calculated.", "There are imaginary modes at 4 of the 4 wavevectors that were calculated. The lowest calculated mode is 97i cm⁻¹ at Γ. It has 100% of its kinetic energy on F. F moves furthest. So the crystal would distort at 0 K, unless zero-point motion prevents it. Heat can make such a structure stable, which harmonic phonons can't show.", "The sums over the modes don't count as values, since they need every mode to be real. With every imaginary mode, which is 3.4% of all, taken as a real one of the same size, the sums over the zone give a mean frequency of 278 cm⁻¹, a zero-point energy of 51.7 meV per atom, and at 298 K an entropy of 24.2 and a heat capacity of 21.0 J/(K·mol of atoms).", "The dispersion's lines are in the reciprocal axes of the conventional cell, and run from Γ up to the wave that doubles the primitive cell. A point with * is interpolated, which is least sure for the lowest branches, and can make a real mode imaginary, or an imaginary one real. At ζ = 0 the longitudinal modes have their shift for that direction. The moments make some equivalent directions unlike. Each line is only one of those, and its indices don't say which.", "The remaining notes are on the crystal's structure and ground state.", "The lowest calculated mixture of competing phases rests on the fitted energy of Cr, with which that metal's compounds are usually off by 0.1 eV for each of its atoms, and seldom by over 0.3. Alloys and other metal-rich compounds of Cr are left out in r²SCAN+U, and one of them might lower the mixture.", "In its magnetic order, a distortion strains the crystal by up to 0.5% and shifts atoms by up to 0.01 Å, which is averaged out in the structure that is given."]}, "run_times": {"this_property": ["Our DFT code, r²SCAN+U single point, 70 runs (spin-polarised): from 37 s (22 atoms, 6×6×6 k-mesh) to 7.3 min (44 atoms, 108 k-points) on 16 vCPUs, summing to 3.7 h.", "Our DFT code, PBEsol+U single point, 4 runs (22 atoms, spin-polarised): from 8 s (3×3×3 k-mesh, light settings) to 12 s (50 k-points) on 4 vCPUs, summing to 40 s.", "Our DFT code, PBEsol+U single point, 2 runs (22 atoms, spin-polarised): 14 s (6×6×6 k-mesh) and 23 s (196 k-points) on 16 vCPUs (Intel Xeon).", "Our DFT code, PBEsol+U search for the lowest filling of the orbitals, 2 runs (22 atoms, 2×2×2 k-mesh, spin-polarised, light settings): 11 to 20 s each on 4 vCPUs (Intel Xeon).", "Our DFT code, PBEsol+U relaxation (22 atoms, 4×4×4 k-mesh, spin-polarised, 4 steps): 11 s on 16 vCPUs (Intel Xeon).", "Our DFT code, PBEsol+U single point with band energies, 2 runs (22 atoms, 196 k-points, spin-polarised): 9 s (bands at 18 k-points) and 21 s (bands at 61 k-points) on 16 vCPUs.", "Our DFT code, PBEsol+U DFPT permittivity and Born charges with their ground state (22 atoms, 196 k-points, further k-points of its own for the field's response, spin-polarised): 88 s on 16 vCPUs (Intel Xeon).", "phonopy, phonon spectrum and thermal properties from given force constants (22 atoms): 7 s on 4 vCPUs (Intel Xeon).", "phonopy, phonon spectrum and thermal properties from given force constants (22 atoms): 20 s on 1 vCPU (Intel Xeon).", "phonopy, phonon density of states from given force constants (22 atoms): 5 s on 1 vCPU (Intel Xeon).", "phonopy, phonon dispersion from given force constants (22 atoms): 1 s on 1 vCPU (Intel Xeon).", "Together these used 61 vCPU-hours."]}}